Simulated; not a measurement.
{"formula": "PrRhGe3", "space_group": "I4mm", "property": "electron–phonon coupling and superconductivity", "method": {"name": "Harmonic phonons and their coupling to the electrons by linear response in r²SCAN, without spin–orbit coupling, and then the isotropic Eliashberg equations, with an assumed μ* of 0.13, the conventional value (arXiv:cond-mat/9604124), which we take at the phonons' root mean square energy", "program": "our DFT code", "known_error": "In our tests on 39 superconductors it gave 0.3 to 5.5 times the measured transition temperature, and typically 1.3 times, on 20 its λ was typically 1.5 times the value inferred from experiment, and a few metals that hardly superconduct, or don't, got transitions of up to 12 K, but no crystal in those tests has 4f moments."}, "notes": ["The mesh of phonons stands for a supercell 12 Å wide. The electrons' smearing of 0.4 eV, with which the phonons were calculated, can hide a weak charge-density wave. For the sums over the Fermi surface, the phonons and their coupling were interpolated onto a much denser mesh.", "The 4f moments of Pr, which would break the pairs and could remove any transition, are left out.", "Our own script gets the gap at 0 K, which is Δ and not 2Δ, from the isotropic transition by Mitrović's fit, the coherence length from that gap, and the penetration depth from λ and the plasma energy, as means over directions for a crystal without defects.", "The remaining notes are on the crystal's structure and ground state.", "Pr is calculated as trivalent, with its 4f electrons held in the core, so their moment and levels are left out. Its PAW file is pslibrary's, regenerated with an added f projector that was set by agreement with VASP."], "caution": "Some of these results are doubtful; see the notes after them.", "values": {"electron_phonon_coupling_lambda": 0.43, "lambda_by_the_element_that_moves": {"Pr": 0.1, "Rh": 0.07, "Ge": 0.25}, "three_lowest_branches_share_of_lambda_percent": 27, "most_strongly_coupled_share_of_the_zone_that_gives_half_of_lambda_percent": 39, "superconducting_temperature_without_4f_moments_K": 0.41, "superconducting_temperature_at_other_mu_star_without_4f_moments_K": {"0.10": 0.88, "0.16": 0.16}, "superconducting_temperature_anisotropic_without_4f_moments_K": 0.48, "superconducting_temperature_by_mcmillans_formula_without_4f_moments_K": 0.48, "superconducting_temperature_by_allen_and_dynes_formula_without_4f_moments_K": 0.49, "superconducting_gap_without_4f_moments_meV": 0.063, "london_penetration_depth_without_4f_moments_nm": 57, "coherence_length_without_4f_moments_nm": 1500, "sommerfeld_coefficient_with_phonon_enhancement_mJ_per_K2_per_mol_of_formula_units": 5.3, "states_of_both_spins_at_fermi_level_per_eV_per_atom": 0.32, "plasma_energy_eV": 4.1, "root_mean_square_fermi_speed_1e6_m_per_s": 0.64, "coupling_weighted_logarithmic_mean_phonon_energy_meV": 14, "coupling_weighted_root_mean_square_phonon_energy_meV": 17, "lambda_times_mean_square_phonon_energy_meV2": 120, "phonon_energy_below_which_half_of_lambda_lies_meV": 13, "highest_phonon_energy_meV": 34}, "structure": {"cell": {"a": 4.418, "c": 10.046}, "sites": [["Pr", "2a", 0, 0, 0], ["Rh", "2a", 0, 0, 0.3404], ["Ge", "2a", 0, 0, 0.579], ["Ge", "4b", 0, 0.5, 0.2377]], "relaxed_in": "r²SCAN", "starting_structure": "a calculated one from the Materials Project"}, "ground_state": {"method": "r²SCAN", "program": "our DFT code", "energy_above_hull_meV_per_atom": 0, "magnetic_order_without_4f_moments": "none"}, "notes_on_the_results": {"notes": ["The density of states is averaged over much less than 0.1 eV, and a mean over that range differs from it.", "The anisotropic transition temperature is from equations that let the gap vary over the Fermi surface, and follow the density of states away from the Fermi level. At a quarter of that temperature, the middle 90% of the states at the Fermi level have gaps of 0.056 to 0.090 meV, a spread of 49% of their mean. With a transition under 1 K, that spread is unsure, and isn't among the values.", "With an eighth of the points on the mesh for the Fermi surface, λ comes out within 1%, and the transition within 0.1 K. The full mesh's density of states is within 3% of the converged one. The phonons' own mesh wasn't refined. At q = (0.5, 0, 0.5) in the reciprocal axes of the cell that is given, where a distortion would double the primitive cell, the phonons are merely interpolated, so an instability there could be missed."]}, "run_times": {"this_property": ["Our DFT code, r²SCAN single point, 2 runs (5 atoms): 4 s (5×5×5 k-mesh) and 9 s (864 k-points) on 4 vCPUs (AMD EPYC).", "Our DFT code, r²SCAN relaxation (5 atoms, 400 k-points, 2 steps): 7 s on 4 vCPUs (AMD EPYC).", "Our DFT code, r²SCAN DFPT electron–phonon coupling with its ground state, Boltzmann resistivity and Eliashberg equations (5 atoms, 432 k-points, 16-point q-mesh, 8,192-point fine k- and q-mesh): 75 min on 16 vCPUs (Intel Xeon).", "Together these used 20 vCPU-hours."]}}